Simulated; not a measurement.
{"formula": "MgZr2O5", "space_group": "Cmcm", "property": "elastic stiffness", "method": {"name": "r²SCAN, from the stresses under strains of about 1% with the atoms relaxed, at 0 K", "program": "dft", "known_error": "In our tests of r²SCAN on semiconductors and insulators without moments, the bulk modulus was typically 6% from the measured one (167 crystals), and the shear modulus 4%, mostly too high (57)."}, "notes": ["The constants are the independent ones, in Voigt's notation, with x along a and y in the plane of a and b.", "The first three moduli are a polycrystal's, as Hill's means of Reuss's and Voigt's bounds, and they give the sound speeds and the Debye temperature. The hydrostatic bulk modulus is a single crystal's, in the limit of zero pressure. The minimum conductivity is Cahill's estimate of what vibrations alone would carry in the same solid fully disordered, at high temperature, and isn't the crystal's.", "An elastically stable crystal can still have unstable vibrations.", "The remaining notes are on the crystal's structure and ground state.", "The gap in r²SCAN is typically 20 to 30% too narrow, by our tests."], "values": {"bulk_modulus_GPa": 154, "shear_modulus_GPa": 63.0, "young_modulus_GPa": 166, "poisson_ratio": 0.32, "elastically_stable": true, "elastic_constants_GPa": {"C11": 276, "C12": 131, "C13": 83.3, "C22": 275, "C23": 85.9, "C33": 244, "C44": 57.5, "C55": 78.2, "C66": 33.7}, "density_g_per_cm3": 4.42, "hydrostatic_bulk_modulus_GPa": 153, "bulk_modulus_bounds_GPa": [153, 155], "shear_modulus_bounds_GPa": [59.1, 66.9], "universal_anisotropy_index": 0.68, "bulk_over_shear_modulus": 2.44, "young_moduli_along_x_y_z_GPa": [206, 203, 209], "linear_compressibilities_along_x_y_z_per_TPa": [1.9, 1.86, 2.79], "longitudinal_sound_speed_km_per_s": 7.34, "transverse_sound_speed_km_per_s": 3.78, "mean_sound_speed_km_per_s": 4.23, "debye_temperature_K": 529, "minimum_lattice_thermal_conductivity_W_per_m_K": 1.5}, "structure": {"cell": {"a": 3.975, "b": 10.375, "c": 10.458}, "sites": [["Mg", "4c", 0, 0.185, 0.25], ["Zr", "8f", 0, 0.1369, 0.5691], ["O", "4c", 0, 0.769, 0.25], ["O", "8f", 0, 0.0486, 0.1138], ["O", "8f", 0, 0.3048, 0.069]], "relaxed_in": "r²SCAN", "starting_structure": "a calculated one from the Open Quantum Materials Database"}, "ground_state": {"method": "r²SCAN", "program": "dft", "energy_above_hull_meV_per_atom": 54, "magnetic_order": "none"}, "run_times": {"this_property": ["r²SCAN relaxation in a fixed cell for the elastic constants, 6 runs (16 atoms, 80 k-points): from 7 s (5 steps) to 14 s (6 steps) on 16 vCPUs (AMD EPYC), summing to 64 s.", "r²SCAN relaxation in a fixed cell for the elastic constants (16 atoms, 80 k-points, 2 steps): 17 s on 4 vCPUs (Intel Xeon).", "Together these used 18 vCPU-minutes."]}}